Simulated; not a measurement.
{"formula": "Ti4GaAl", "space_group": "C2/m", "property": "optical response and colour of a metal", "method": {"name": "r²SCAN", "program": "dft", "known_error": "In our tests on 21 metals, its reflectance near 633 nm missed the measured one by 4 percentage points in the median, but by 19 to 28 in copper, TiN and AuAl₂, and in an earlier test by 38 in VN."}, "notes": ["The spectrum is that of independent particles, without local fields or spin–orbit coupling. The free electrons' damping isn't calculated, but taken as 0.1 eV. The transitions between bands are smeared by 0.1 eV, and their lifetimes, which would smooth peaks and dips, are left out.", "A reflectance is a flat surface's at normal incidence, and the colour is that of its mirror reflection in daylight. They and ε are means over polarisations. The film is free-standing and has that mean ε, and the sunlight is AM1.5G. The sphere is far smaller than the wavelength, and a value for a range is a mean over photon energy. The dip is the lowest clear local minimum from 390 to 750 nm, and its place is only rough.", "The lowest plasmon is taken as the first energy at which ε₁ rises through zero with an ε₂ under 2, or under 5 if that zero is sharp. The strongest peak of energy loss can lie far higher. Over 8 eV ε₁ often grazes zero, so the plasmon can be many eV wide, and another zero could have counted. Its energy hasn't been tested against measurement."], "values": {"unscreened_plasma_energy_of_free_electrons_eV": 3.16, "least_unscreened_plasma_energy_over_polarisations_eV": 2.27, "polarisation_of_plasmon_and_onset": "in the direction in which the crystal conducts best", "lowest_plasmon_eV": 16.76, "interband_onset_eV": null, "reflectance_percent": {"450 nm": 54, "550 nm": 55, "633 nm": 54, "650 nm": 54}, "permittivity_at_633_nm": {"ε1": 2.6, "ε2": 23}, "dip_in_reflectance": {"wavelength_nm": 490, "reflectance_percent": 52}, "interband_ε2": {"0.5 eV": 51, "0.75 eV": 40, "1 eV": 40, "1.25 eV": 35, "1.5 eV": 28, "2 eV": 23, "3 eV": 18, "5 eV": 7.9}, "colour_CIELAB": {"L*": 79, "a*": 1, "b*": 0, "C*": 1}, "sunlight_absorbed_by_an_opaque_piece_percent": 42, "daylight_through_a_10_nm_film_percent": 20, "width_of_hyperbolic_range_eV": 0.0, "absorption_of_a_small_sphere_in_water_um2_per_um3": {"400 to 700 nm": 12, "700 to 1350 nm": 4.6}, "mean_interband_ε2_from_800_to_2500_nm": 38}, "structure": {"cell": {"a": 9.367, "b": 3.701, "c": 5.933, "beta": 108.45}, "sites": [["Ti", "4i", 0.3359, 0, 0.1666], ["Ti", "4i", 0.3361, 0, 0.6692], ["Ga", "2a", 0, 0, 0], ["Al", "2c", 0, 0, 0.5]], "relaxed_in": "r²SCAN", "starting_structure": "a calculated one from the Alexandria database"}, "ground_state": {"method": "r²SCAN", "program": "dft", "energy_above_hull_meV_per_atom": 59, "magnetic_order": "none"}, "notes_on_the_results": {"notes": ["The free electrons' plasma energy is 3.16 eV (4.2 along c, 2.8 along b and 2.3 perpendicular to the bc plane). The plasmon is given for light polarised in the direction in which the crystal conducts best. That polarisation's ε₁ first rises through zero at 0.63 eV, but with an ε₂ of 36 that is too damped to count as a plasmon. The lowest zero that is sharp, or has little loss, is the plasmon at 16.76 eV.", "Up to 8 eV, the mean ε₂ of the transitions between bands has a local peak of 9.2 at 6.3 eV. For light polarised in the direction in which the crystal conducts best, the ε₂ of the transitions between bands is already over 1 at 0.3 eV, the lowest energy that is looked at, so no onset is given. A clear window, in which it stays under 1 just above the plasmon, is looked for only where the plasmon lies under 5 eV.", "At 633 nm, by axis, ε is −0.69 + 24i at 9° from c, 2.2 + 26i nearly perpendicular to the bc plane and 6.4 + 20i along b. Depending on the polarisation, the reflectance runs from 50 to 57%, a contrast of 7 points.", "The absorption of a small sphere of it in water has no strong, clear peak between 0.5 and 5 eV, but rises to 62 μm² per μm³ by 5 eV. The sphere's plasmon needs ε₁ near −3.5 and a small ε₂.", "From 5.15 eV to 6.38 eV, ε₁ is negative for one polarisation and positive for another, and that is the widest of several such stretches. But to count as hyperbolic it has to be larger in size than ε₂ in both, and no such range is 0.05 eV wide. Within that stretch it comes nearest at 5.75 eV, where ε is −1.4 + 5.8i along b and 1.9 + 8.2i at 3° from c."]}, "run_times": {"this_property": ["r²SCAN single point with independent-particle optics (6 atoms, 672 k-points, 336-point k-mesh for the optics, 83 bands, k·p interpolation between the k-points): 87 s on 4 vCPUs (AMD EPYC)."]}}